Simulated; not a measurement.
{"formula": "SrZrF6", "space_group": "Cmme", "property": "spin–orbit splittings at the band edges", "method": {"name": "r²SCAN with spin–orbit coupling", "program": "dft", "known_error": "In our tests on 11 semiconductors with no atom heavier than tellurium, r²SCAN's split-off energies were typically 5% under the measured ones (in Carrier and Wei, arXiv:cond-mat/0403409), while its gaps are usually too narrow, and its spin splittings have had only one test against measurement (Sakano et al., arXiv:1205.3005)."}, "notes": ["The bands, and so the gap, were made self-consistent with spin–orbit coupling, with no atom moved.", "The crystal has an inversion, which with time reversal keeps every level twofold, so no band's spins are split.", "Coordinates of k are in the reciprocal axes of the conventional cell.", "The remaining notes are on the crystal's structure and ground state.", "The gap of a halide in r²SCAN is typically 25 to 35% too narrow, by our tests."], "values": {"r²SCAN_gap_without_the_coupling_eV": 7.19, "r²SCAN_gap_with_the_coupling_eV": 7.18, "valence_top_at": "zone-boundary point k = (0, 1, 0)", "conduction_bottom_at": "zone-boundary point k = (0, 1, 0)", "valence_spin_splitting_meV": 0, "valence_spin_splitting_coefficient_α_eV_Å": 0, "conduction_spin_splitting_meV": 0, "conduction_spin_splitting_coefficient_α_eV_Å": 0}, "structure": {"cell": {"a": 7.55, "b": 10.946, "c": 5.332}, "sites": [["Sr", "4g", 0, 0.25, 0.4531], ["Zr", "4a", 0.25, 0, 0], ["F", "8m", 0, 0.0764, 0.1543], ["F", "16o", 0.1888, 0.1281, 0.7385]], "relaxed_in": "r²SCAN", "starting_structure": "a calculated one from the Materials Project"}, "ground_state": {"method": "r²SCAN", "program": "dft", "energy_above_hull_meV_per_atom": 0, "magnetic_order": "none"}, "notes_on_the_results": {"notes": ["Without the coupling, neither edge is a threefold level that lies clear of the other bands, so no split-off energy is given."]}, "run_times": {"this_property": ["r²SCAN+SOC single point with band energies (16 atoms, 54 k-points, with a search for the band edges over many further k-points): 12 s on 16 vCPUs (AMD EPYC)."]}}